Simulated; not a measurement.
{"formula": "Ti2GeC", "space_group": "P6_3/mmc", "property": "the elastic constants, and the bulk, shear and Young's moduli", "method": {"name": "small strains, starting from the crystal as relaxed in PBEsol", "program": "our DFT code", "run_in": "PBEsol", "as_run": ["Our DFT code strained the relaxed crystal, in PBEsol."], "in_general": "The cell is strained slightly along each independent direction, its atoms are relaxed, and the elastic constants are read from the stresses, in the ground state's own method and magnetic order. The moduli are Hill's means for a dense polycrystal at 0 K. They say how a perfect crystal gives at first, and nothing of when it yields or breaks. Our DFT code, VASP or ABINIT gives the forces and stresses, and our own scripts fit the constants to them. Outside our DFT code they also relax the atoms, and they correct VASP's stress for its cutoff."}, "notes": ["Our DFT code strained the relaxed crystal, in PBEsol."], "structure": {"cell": {"a": 3.052, "c": 12.892}, "sites": [["Ti", "4f", "1/3", "2/3", 0.5892], ["Ge", "2c", "1/3", "2/3", 0.25], ["C", "2a", 0, 0, 0]], "relaxed_in": "PBEsol", "starting_structure": "a calculated one from the Materials Project"}, "values": {"bulk_modulus_in_GPa": 169, "shear_modulus_in_GPa": 116, "Young's_modulus_in_GPa": 282}, "notes_on_the_results": {"notes": ["Elastic constants in GPa (atoms relaxed under strains of about 2%, x along a and y in the plane of a and b): C₁₁ = 309, C₁₂ = 83.2, C₁₃ = 107, C₃₃ = 310, C₄₄ = 129.", "A polycrystal, by Hill's mean: bulk modulus 169 GPa, shear modulus 116 GPa, Young's modulus 282 GPa, Poisson's ratio 0.22."]}, "run_times": {"this_calculation": ["Our DFT code, PBEsol relaxation in a fixed cell for the elastic constants, 4 runs (8 atoms, 2,904 k-points): from 7 s (3 steps) to 45 s (5 steps) on 16 vCPUs, summing to 1.7 min."]}}